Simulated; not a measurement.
{"formula": "Lu5Ir4Ge10", "space_group": "P4/mbm", "property": "Bader charges", "method": {"name": "r²SCAN, with Bader's analysis of the density", "program": "our DFT code", "known_error": "In our tests on over 100 crystals, our DFT code's and VASP's mean charges of an element differed by 0.01 e in the median, and by about 0.3 e at most, in perchlorates, where our DFT code's match a calculation with all the electrons."}, "notes": ["Sites are numbered by element in the order of the structure's list, and are given only where an element's atoms differ by 0.05 e or more.", "A Bader charge is not an oxidation state: in a salt it's usually smaller, and in an alloy it also counts how the atoms share the space.", "Our own script averages the atoms' charges, and gives any maximum of the density on a bond between two like atoms of a non-metal or metalloid to those atoms.", "Electrons between the atoms, as in an electride, count as an atom's unless the density has a maximum there.", "The values leave out spin–orbit coupling."], "structure": {"cell": {"a": 12.857, "c": 4.25}, "sites": [["Lu", "2a", 0, 0, 0], ["Lu", "4h", 0.1159, 0.6159, 0.5], ["Lu", "4h", 0.3275, 0.8275, 0.5], ["Ir", "8i", 0.0189, 0.2462, 0], ["Ge", "4g", 0.4332, 0.9332, 0], ["Ge", "8i", 0.1651, 0.7999, 0], ["Ge", "8j", 0.0072, 0.1538, 0.5]], "relaxed_in": "r²SCAN", "starting_structure": "a calculated one from the Materials Project"}, "values": {"mean_charges_e": {"Lu": 1.7, "Ir": -1.41, "Ge": -0.29}, "charges_of_unlike_sites_e": {"Lu1": 1.69, "Lu2": 1.75, "Lu3": 1.65, "Ge1": -0.63, "Ge2": -0.29, "Ge3": -0.11}, "mean_basin_volumes_Å3": {"Lu": 14.8, "Ir": 22.6, "Ge": 18.7}}, "ground_state": {"method": "r²SCAN", "program": "our DFT code", "energy_above_hull_meV_per_atom": 0, "magnetic_order": "none"}, "run_times": {"this_property": ["Our DFT code, r²SCAN single point with Bader charges (38 atoms, 126 k-points): 2.9 min on 16 vCPUs (Intel Xeon)."]}}